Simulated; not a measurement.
{"formula": "La3NiGa5", "space_group": "P-62m", "property": "optical response and colour of a metal", "method": {"name": "r²SCAN", "program": "dft", "known_error": "In our tests on 21 metals, its reflectance near 633 nm missed the measured one by 4 percentage points in the median, but by 19 to 28 in copper, TiN and AuAl₂, and in an earlier test by 38 in VN."}, "notes": ["The spectrum is that of independent particles, without local fields or spin–orbit coupling. The free electrons' damping isn't calculated, but taken as 0.1 eV. The transitions between bands are smeared by 0.1 eV, and their lifetimes, which would smooth peaks and dips, are left out.", "A reflectance is a flat surface's at normal incidence, and the colour is that of its mirror reflection in daylight. They and ε are means over polarisations. The film is free-standing and has that mean ε, and the sunlight is AM1.5G. The sphere is far smaller than the wavelength, and a value for a range is a mean over photon energy. The dip is the lowest clear local minimum from 390 to 750 nm, and its place is only rough.", "r²SCAN misplaces the f levels of La, so the transitions from or to them are unreliable.", "The lowest plasmon is taken as the first energy at which ε₁ rises through zero with an ε₂ under 2, or under 5 if that zero is sharp. The strongest peak of energy loss can lie far higher. Over 8 eV ε₁ often grazes zero, so the plasmon can be many eV wide, and another zero could have counted. Its energy hasn't been tested against measurement."], "structure": {"cell": {"a": 7.22, "c": 4.425}, "sites": [["La", "3f", 0.397, 0, 0], ["Ni", "1a", 0, 0, 0], ["Ga", "2d", "1/3", "2/3", 0.5], ["Ga", "3g", 0.7749, 0, 0.5]], "relaxed_in": "r²SCAN", "starting_structure": "a calculated one from the Open Quantum Materials Database"}, "values": {"unscreened_plasma_energy_of_free_electrons_eV": 2.41, "polarisation_of_plasmon_and_onset": "none, as they are those of the mean ε", "lowest_plasmon_eV": 13.1, "interband_onset_eV": null, "reflectance_percent": {"450 nm": 57, "550 nm": 58, "633 nm": 59, "650 nm": 59}, "permittivity_at_633_nm": {"ε1": 1.8, "ε2": 30}, "dip_in_reflectance": {"wavelength_nm": 740, "reflectance_percent": 56}, "interband_ε2": {"0.5 eV": 42, "0.75 eV": 38, "1 eV": 40, "1.25 eV": 31, "1.5 eV": 31, "2 eV": 29, "3 eV": 16, "5 eV": 7.0}, "colour_CIELAB": {"L*": 81, "a*": 2, "b*": 1, "C*": 2}, "sunlight_absorbed_by_an_opaque_piece_percent": 42, "daylight_through_a_10_nm_film_percent": 17, "width_of_hyperbolic_range_eV": 0.0, "absorption_of_a_small_sphere_in_water_um2_per_um3": {"400 to 700 nm": 12, "700 to 1350 nm": 4.0}, "mean_interband_ε2_from_800_to_2500_nm": 36}, "ground_state": {"method": "r²SCAN", "program": "dft", "energy_above_hull_meV_per_atom": 125, "magnetic_order": "none"}, "notes_on_the_results": {"notes": ["The mean ε₁ first rises through zero at 0.36 eV, but with an ε₂ of 62 that is too damped to count as a plasmon. The lowest zero that is sharp, or has little loss, is the plasmon at 13.10 eV.", "The mean ε₂ of the transitions between bands is already over 1 at 0.3 eV, the lowest energy that is looked at, so no onset is given. A clear window, in which it stays under 1 just above the plasmon, is looked for only where the plasmon lies under 5 eV.", "At 633 nm, depending on the polarisation, it reflects 60% across c and 57% along c, a contrast of 3 points.", "The absorption of a small sphere of it in water has no strong, clear peak between 0.5 and 5 eV, but rises to 75 μm² per μm³ by 5 eV. The sphere's plasmon needs ε₁ near −3.5 and a small ε₂.", "From 2.35 eV to 2.83 eV, ε₁ is negative for one polarisation and positive for another, and that is the widest of several such stretches. But to count as hyperbolic it has to be larger in size than ε₂ in both, and no such range is 0.05 eV wide. Within that stretch it comes nearest at 2.52 eV, where ε is −4.7 + 23i across c and 2.6 + 14i along c."]}, "run_times": {"this_property": ["r²SCAN single point with independent-particle optics (9 atoms, 360 k-points, 157 bands, k·p interpolation between the k-points): 1.8 min on 4 vCPUs (AMD EPYC)."]}}